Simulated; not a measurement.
{"series": "Substitutional Pd at the 90° Shockley partial (double period) in diamond-cubic elements", "what_changes": "the host", "about": "These values are gathered from the members' own records, and the series may have further members that aren't given here. A pair of members is compared in the methods that have both. The methods disagree on it if two put it in opposite orders, each by more than any stated margin, and it's otherwise too close to tell if one is within that margin. Signs are counted likewise. A percentage is null where the mean size is within the margin. Agreement between methods doesn't show that they're right.", "quantities": [{"quantity": "the binding energy at the best place found, with the Fermi level at mid-gap unless a note says otherwise, in eV (positive for attraction)", "methods_and_checks": ["Plane-wave PAW DFT, on periodic arrays of dislocations 1 to 4 nm apart. r²SCAN relaxed the structures, and the other methods are single points. This kind of calculation missed its small check against measurements. In Si, r²SCAN binds neutral O 44% and neutral B 90% more strongly than measured, and neutral Au 53% more weakly, though measurements average over sites. A weaker check of sites, mostly against images of nitride alloys, passed with 9 of 10: in eight cases in GaN, AlN and diamond (four from one experiment) r²SCAN puts the solute on the observed side of the core, as its size alone would, and in GaN it picks the dislocation that gathers more Al, but not the one that gathers more Mg. Binding energies in other hosts, and the charge levels, are unchecked."], "members": [{"member": "Si", "r²SCAN": 1.19, "HSE06": 1.31, "dielectric-dependent r²SCAN hybrid": 1.27}, {"member": "Ge", "note": "Its charge is −2 at the core and 0 in the perfect crystal. Its record lists doubts.", "r²SCAN": 0.98, "HSE06": 1.25, "dielectric-dependent r²SCAN hybrid": 1.08}], "agreement": {"margin": 0.03, "all methods": {"on_each_member's_sign": {"agree": 2, "disagree": 0}, "on_each_pair's_order": {"agree": 1, "disagree": 0}}, "HSE06 against r²SCAN": {"on_each_member's_sign": {"agree": 2, "disagree": 0}, "on_each_pair's_order": {"agree": 1, "disagree": 0}, "mean_difference": 0.195, "mean_absolute_difference_as_percent_of_the_mean_size": 18.0, "mean_absolute_difference_in_changes_between_members_as_percent_of_their_mean_size": 71.4}, "dielectric-dependent r²SCAN hybrid against r²SCAN": {"on_each_member's_sign": {"agree": 2, "disagree": 0}, "on_each_pair's_order": {"agree": 1, "disagree": 0}, "mean_difference": 0.09, "mean_absolute_difference_as_percent_of_the_mean_size": 8.3, "mean_absolute_difference_in_changes_between_members_as_percent_of_their_mean_size": 9.5}}}]}